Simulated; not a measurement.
{"formula": "YGa3", "space_group": "R-3m", "property": "relaxed structure and formation energy", "method": {"name": "r²SCAN", "program": "dft", "known_error": "On alloys and other crystals with few anions or none in our tests, it missed measured formation enthalpies by 0.05 eV per atom and volumes by 1.5% on average. Its competing phases and elements may have used any of our builds. Put on one zero, their energies agreed within 0.13 meV per atom in nine of ten, but about one magnetic run in fifty ended in another state."}, "notes": ["A learned potential took the relaxation's first steps, and DFT finished it. No distortion of lower symmetry was looked for, except any that an order of spins or orbitals brings, so the crystal may be unstable against one.", "The hull is built from a list of measured and predicted phases of these elements, in the same method. Most of those were relaxed by a learned potential and then loosely by DFT, which in a few left the potential's cell as it was.", "In our tests the cohesive energies of 22 transition metals missed by 0.4 eV per atom on average, and a compound carries its elements' errors in proportion.", "The states at the Fermi level are averaged over about 0.1 eV.", "A label such as Y1 counts that element's sites, in the structure's order.", "The formation energy is relative to hcp Y (ferromagnetic in r²SCAN, unlike the real metal; the moments lower that metal by about 40 meV per Y atom) and α-Ga."], "values": {"formation_energy_eV_per_atom": -0.57, "energy_above_hull_meV_per_atom": 18, "cohesive_energy_eV_per_atom": 3.73, "band_gap_eV": 0.0, "states_at_fermi_level_per_eV_per_atom": 0.3, "unenhanced_sommerfeld_coefficient_mJ_per_K2_per_mol_of_atoms": 0.7, "density_g_per_cm3": 6.47, "volume_Å3_per_atom": 19.12, "magnetic_order": "none", "dimensions_of_bonding": 3, "is_polar": false, "nearest_neighbours_Å": {"Ga–Ga": 2.64, "Y–Ga": 3.0}, "neighbours": {"Y1": "12 Ga (6 at 3.04 and 6 at 3.12 Å) [cuboctahedron]", "Y2": "12 Ga (3 at 3.00, 3 at 3.02 and 6 at 3.14 Å) [anticuboctahedron]", "Ga1": "8 Ga (4 at 2.79 and 4 at 3.12 Å) and 4 Y (2 at 3.02 and 2 at 3.12 Å) [cuboctahedron]", "Ga2": "6 Ga (2 at 2.64, 2 at 2.79 and 2 at 2.82 Å) and 4 Y (1 at 3.00, 1 at 3.04 and 2 at 3.14 Å)"}, "lowest_mixture_of_other_formulas": [{"formula": "Y3Ga8", "space_group": "C2/m", "share_of_atoms": 0.825, "formation_energy_eV_per_atom": -0.64, "structure_is_by_analogy": true}, {"formula": "YGa6", "space_group": "P4/nbm", "share_of_atoms": 0.175, "formation_energy_eV_per_atom": -0.345, "structure_is_from": "the Materials Project"}], "energy_above_that_mixture_meV_per_atom": 18}, "structure": {"cell": {"a": 6.238, "c": 20.433}, "sites": [["Y", "3a", 0, 0, 0], ["Y", "6c", 0, 0, 0.2146], ["Ga", "9e", 0.5, 0, 0], ["Ga", "18h", 0.1413, 0.8587, 0.5579]], "relaxed_in": "r²SCAN", "before_relaxation": {"source": "a calculated one from the Alexandria database", "space_group": "R-3m", "cell": {"a": 6.243, "c": 20.809}, "sites": [["Y", "3a", 0, 0, 0], ["Y", "6c", 0, 0, 0.2165], ["Ga", "9e", 0.5, 0, 0], ["Ga", "18h", 0.1449, 0.8551, 0.5573]]}}, "notes_on_the_results": {"notes": ["Another structure of this formula, one from the Materials Project in space group P6_3/mmc, lies 10 meV per atom below the crystal. That structure has a formation energy of −0.580 eV per atom and 19.1 Å³ per atom, and is listed with 8 atoms in its primitive cell. On its own mesh of k-points, that structure's gap is zero in r²SCAN.", "The relaxed crystal is itself among the listed phases, one built by analogy with a form of YAl₃.", "No lower state came from starting with parallel or opposed spins.", "Its electrons could fill whole bands, but these overlap the next by at least 1.75 eV."]}, "run_times": {"relaxation_and_ground_state": ["The learned potential PET-MAD, first guess at the structure, which DFT may not use (12 atoms): 10 s on 4 vCPUs (AMD EPYC).", "r²SCAN single point, 8 runs (12 atoms): from 11 s (200 k-points, light settings) to 35 s (196 k-points, spin-polarised, light settings) on 4 vCPUs (Intel Xeon), summing to 2.5 min.", "r²SCAN single point, 3 runs (24 atoms, spin-polarised, light settings): from 11 s (98 k-points) to 27 s (100 k-points) on 16 vCPUs (Intel Xeon), summing to 50 s.", "r²SCAN relaxation, 2 runs (12 atoms): 9 s (196 k-points, 5 steps) and 10 s (448 k-points, 4 steps) on 16 vCPUs (Intel Xeon).", "r²SCAN single point with band energies (12 atoms, 200 k-points, bands at 162 k-points): 10 s on 16 vCPUs (AMD EPYC).", "Together these used 32 vCPU-minutes."]}}